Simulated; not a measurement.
{"formula": "NiMnTeO6", "space_group": "P4_2nm", "property": "lattice thermal conductivity", "of": {"temperature_K": 600}, "method": {"name": "the phonons' Boltzmann equation with three-phonon, four-phonon and isotope scattering but none by spins, and wave-like tunnelling between branches, on forces from r²SCAN+U", "program": "The DFT code, phono3py 4.13 and FourPhonon 1.3, with our own scripts for the force constants", "known_error": "In our test of r²SCAN near 300 K on 44 crystals that are bonded in three dimensions, it lay typically 13% above single crystals' measured values and 50% above polycrystals', and one in ten was off by a factor of 2. None of those was a metal or a magnet, or held hydrogen."}, "notes": ["The conductivity is a mean over directions, for the perfect lattice as it is at 0 K, whether or not that survives to this temperature.", "The force constants were fitted to the forces in 78 randomly displaced supercells, with Born charges found by perturbation theory with PBEsol+U, on the crystal as relaxed in that, with a U of 3.9 eV on Mn and 6.2 eV on Ni.", "The forces are those of the ferromagnetic state that was calculated, at 0 K. Heat that the spins carry is left out, and so is their scattering of phonons. That scattering would lower the lattice's part, above all where the spins are disordered. In our test at 300 K, MnF₂, MnO and MnTe, and NiO and Fe₂O₃ with a U, came out at 0.7 to 1.4 times their measured conductivities, but Cr₂O₃ at 3.4 times.", "The strongest bonds set the cubic forces' share, which says little of a loosely held atom.", "The carriers' medians are weighted by the heat that each mode carries, and that of the free path needn't be the product of the other two. These medians follow whichever modes still carry the heat, so more scattering can raise them.", "Branches are counted from the lowest at each wavevector.", "The phonons' mesh has 405 wavevectors, and a listed mode's share of the heat is that of all its equivalent wavevectors together. The modes nearest Γ also stand for the longer waves that the mesh misses, so their shares, and those of the lowest frequencies, depend on the mesh.", "Tunnelling between branches is in the conductivity, and is left out of the shares of the heat and of the medians.", "The crystal is taken as perfectly ordered, and any mixing of its elements on one kind of site, as in a solid solution, would usually lower the conductivity, and greatly if their masses differ widely.", "An element's sites are numbered in the order in which the structure lists them.", "The heat capacity and the diffusivity too are the vibrations' alone.", "Wavevectors q are in the reciprocal axes of the conventional cell.", "The values leave out spin–orbit coupling.", "The remaining notes are on the crystal's structure and ground state.", "In our tests on oxides, the gap in r²SCAN with a U missed measured ones by 0.5 eV on average, and was about as often too wide as too narrow.", "r²SCAN+U can choose the wrong magnetic order, or give one to a crystal that really has none."], "values": {"conductivity_W_per_m_K": 12, "conductivity_by_axis_W_per_m_K": {"a": 11, "b": 11, "c": 13}, "isotopically_pure_conductivity_W_per_m_K": 12, "conductivity_in_100_nm_grains_W_per_m_K": 7.9, "conductivity_by_axis_within_one_100_nm_grain_W_per_m_K": {"a": 7.7, "b": 7.7, "c": 8.3}, "frequency_below_which_heat_is_carried_in_100_nm_grains_cm-1": {"50%": 120, "90%": 247}, "percent_of_heat_by_the_lowest_three_branches_in_100_nm_grains": 65, "lattice_thermal_diffusivity_mm2_per_s": 3.2, "isochoric_heat_capacity_MJ_per_m3_K": 3.67, "heat_carriers": {"median_free_path_nm": 38, "median_speed_km_per_s": 4.0, "median_lifetime_ps": 8.1, "percent_of_heat_capacity_that_carries_half_the_heat": 0.92}, "frequency_below_which_heat_is_carried_cm-1": {"50%": 93, "90%": 191}, "percent_of_heat_by_frequency_cm-1": {"0 to 50": 18, "50 to 100": 35, "100 to 150": 30, "150 to 200": 8, "200 to 250": 3, "250 to 300": 3, "over 300": 4}, "percent_of_heat_by_branch": {"1": 33, "2": 20, "3": 22, "4": 4, "5": 6, "6": 3, "7 to 54": 12}, "modes_that_carry_the_most_heat": [{"branch": 3, "at": "q = (1/9, 0, 1/5)", "equivalent_wavevectors": 8, "frequency_cm-1": 83, "speed_km_per_s": 7.5, "lifetime_ps": 14, "percent_of_heat": 4.7}, {"branch": 3, "at": "q = (0, 0, 1/5)", "equivalent_wavevectors": 2, "frequency_cm-1": 61, "speed_km_per_s": 8.2, "lifetime_ps": 38, "percent_of_heat": 4.2}, {"branch": 1, "at": "q = (1/9, 0, 0)", "equivalent_wavevectors": 4, "frequency_cm-1": 35, "speed_km_per_s": 4.3, "lifetime_ps": 56, "percent_of_heat": 3.8}, {"branch": 3, "at": "q = (1/9, 0, 0)", "equivalent_wavevectors": 4, "frequency_cm-1": 54, "speed_km_per_s": 6.5, "lifetime_ps": 23, "percent_of_heat": 3.7}, {"branch": 1, "at": "q = (1/9, 0, 1/5)", "equivalent_wavevectors": 8, "frequency_cm-1": 44, "speed_km_per_s": 4.0, "lifetime_ps": 32, "percent_of_heat": 3.1}, {"branch": 1, "at": "q = (1/9, 1/9, 1/5)", "equivalent_wavevectors": 8, "frequency_cm-1": 46, "speed_km_per_s": 3.7, "lifetime_ps": 30, "percent_of_heat": 2.3}, {"branch": 1, "at": "q = (2/9, 1/9, 1/5)", "equivalent_wavevectors": 16, "frequency_cm-1": 71, "speed_km_per_s": 4.2, "lifetime_ps": 12, "percent_of_heat": 1.9}, {"branch": 2, "at": "q = (1/9, 0, 1/5)", "equivalent_wavevectors": 8, "frequency_cm-1": 56, "speed_km_per_s": 5.0, "lifetime_ps": 12, "percent_of_heat": 1.8}], "heat_capacity_weighted_anharmonic_linewidth_percent_of_frequency": 1.7, "cubic_forces_at_classical_thermal_displacements_percent_of_harmonic": 19, "four_phonon_percent_of_heat_carrying_phonons_scattering": 6, "tunnelling_percent_of_conductivity": 4}, "structure": {"cell": {"a": 4.544, "c": 8.961}, "sites": [["Ni", "2a", 0, 0, 0], ["Mn", "2a", 0, 0, 0.3309], ["Te", "2a", 0, 0, 0.6673], ["O", "4c", 0.1871, 0.1871, 0.4976], ["O", "4c", 0.1989, 0.1989, 0.1727], ["O", "4c", 0.201, 0.201, 0.8269]], "relaxed_in": "r²SCAN+U (U = 2.4 eV on Ni and 1.7 eV on Mn)", "starting_structure": "a calculated one from the Alexandria database"}, "ground_state": {"method": "r²SCAN+U", "program": "dft", "energy_above_hull_meV_per_atom": 0, "magnetic_order": "ferromagnetic"}, "notes_on_the_results": {"notes": ["The conductivity would be 6% higher without four-phonon scattering, and unchanged in the relaxation-time approximation.", "Our own correction for the longest sound waves, which phono3py's mesh samples poorly, gives 13% of the conductivity.", "The grains' walls are taken to scatter every phonon. The conductivity in grains includes 0.54 W/(m K) of tunnelling, which was calculated again with the walls' scattering added to the modes' widths. The values by axis within one grain include tunnelling.", "Tunnelling isn't calculated again for the mean values without four-phonon scattering and with one isotope of each element, but is held at 0.53 W/(m K).", "By the fitted force constants, the lowest optical mode at Γ is 115 cm⁻¹, moving the atoms mostly perpendicular to c, with 100% of its kinetic energy on O (40% on O2 and 37% on O3); and the lowest mode of the waves that double the cell, at Z, is 76 cm⁻¹, moving the atoms mostly perpendicular to c, with 41% of its kinetic energy on Te, 26% on O, 17% on Ni and 16% on Mn. A mode can be low because its atoms are heavy, so these shares needn't show which atom is held most loosely.", "A separate calculation of its harmonic spectrum, by frozen waves, found no imaginary mode at its own wavevectors."]}, "run_times": {"this_property": ["Drawing of randomly displaced supercells: 3 s on 4 vCPUs (AMD EPYC).", "r²SCAN+U single point, 82 runs (spin-polarised): from 17 s (54 atoms, 12 k-points) to 2.2 min (90 atoms, 3×3×3 k-mesh) on 16 vCPUs (AMD EPYC), summing to 56 min.", "PBEsol+U single point, 5 runs (18 atoms, spin-polarised): from 10 s (32 k-points, light settings) to 37 s (192 k-points) on 4 vCPUs, summing to 1.8 min.", "PBEsol+U relaxation (18 atoms, 100 k-points, spin-polarised, 6 steps): 16 s on 16 vCPUs (AMD EPYC).", "PBEsol+U search for the lowest filling of the orbitals (18 atoms, 18 k-points, spin-polarised, light settings): 40 s on 4 vCPUs (Intel Xeon).", "PBEsol+U single point with band energies (18 atoms, 192 k-points, bands at 73 k-points, spin-polarised): 16 s on 16 vCPUs (AMD EPYC).", "PBEsol+U single point with band energies (18 atoms, 192 k-points, bands at 6 k-points, spin-polarised): 40 s on 4 vCPUs (Intel Xeon).", "PBEsol+U DFPT permittivity and Born charges with their ground state (18 atoms, 192 k-points, further k-points of its own for the field's response, spin-polarised): 1.9 min on 16 vCPUs (AMD EPYC).", "phono3py and FourPhonon, phonon Boltzmann transport with three-phonon scattering and randomly sampled four-phonon processes, after a fit of force constants to given forces (18 atoms, 405 three-phonon q-points): 2.3 min on 16 vCPUs (AMD EPYC).", "Together these used 16 vCPU-hours."]}}